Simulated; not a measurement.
{"series": "Mn in place of Sc at the interfaces of Al3Sc (L12)", "what_changes": "the other material or the faces that meet", "about": "These values are gathered from the members' own records, and the series may have further members that aren't given here. A pair of members is compared in the methods that have both. The methods disagree on it if two put it in opposite orders, each by more than any stated margin, and it's otherwise too close to tell if one is within that margin. Signs are counted likewise. A percentage is null where the mean size is within the margin. Agreement between methods doesn't show that they're right.", "quantities": [{"quantity": "segregation energy, in eV: the guest's lowest form at the interface less its lowest in the bulk, so negative where it's bound", "methods_and_checks": [{"for": ["coincidence interface of Al3Sc(111) with two sheets of graphene"], "about": "r²SCAN+rVV10 relaxations, from a learned potential's search, with the other methods as single points on those structures, scaled to their own lattices. They're at 0 K, with one guest in a small periodic cell. A guest is kept to its named sort of site, in the bulk too, though it may prefer another. In our tests on 6 cases at interfaces, twice the area moved the lowest segregation energy by 0.04 eV on average (8% of the mean size, and at most 0.11 eV), and the change in the work of separation by 0.07 eV on average (8% of the mean size, and at most 0.18 eV). Harder searches on other potentials found a form over 0.05 eV lower, in the bulk or at the interface, in none of 20 random cases, and on the faces in 4 of 20. None of those tests had a compound wire or SiO2. Too few measurements could be compared to pass or fail our segregation energies at interfaces. Against the only one, a loosely measured enthalpy at Al's interface with Al₂O₃, r²SCAN bound the guest too weakly, by 57% of the measured size."}, {"for": ["coincidence interface of Al3Sc(111) with Si-terminated 3C-SiC(111)", "coincidence interface of Al3Sc(111) with Ti(0001)", "coincidence interface of Al3Sc(111) with Ru(0001)", "coincidence interface of Al3Sc(111) with Ti-terminated TiN(111)", "coincidence interface of Al3Sc(111) with Ta-terminated WC-type TaN(0001)", "coincidence interface of Al3Sc(111) with N-terminated TiN(111)", "coincidence interface of Al3Sc(111) with O-terminated α-quartz SiO2(0001)"], "about": "r²SCAN relaxations, from a learned potential's search, with the other methods as single points on those structures, scaled to their own lattices. They're at 0 K, with one guest in a small periodic cell. A guest is kept to its named sort of site, in the bulk too, though it may prefer another. In our tests on 6 cases at interfaces, twice the area moved the lowest segregation energy by 0.04 eV on average (8% of the mean size, and at most 0.11 eV), and the change in the work of separation by 0.07 eV on average (8% of the mean size, and at most 0.18 eV). Harder searches on other potentials found a form over 0.05 eV lower, in the bulk or at the interface, in none of 20 random cases, and on the faces in 4 of 20. None of those tests had a compound wire or SiO2. Too few measurements could be compared to pass or fail our segregation energies at interfaces. Against the only one, a loosely measured enthalpy at Al's interface with Al₂O₃, r²SCAN bound the guest too weakly, by 57% of the measured size."}], "members": [{"member": "coincidence interface of Al3Sc(111) with two sheets of graphene", "r²SCAN+rVV10": -0.57, "rev-vdW-DF2": -0.57, "RPBE+D4": -0.45}, {"member": "coincidence interface of Al3Sc(111) with Si-terminated 3C-SiC(111)", "r²SCAN": -1.41, "PBEsol": -1.69, "RPBE": -1.36}, {"member": "coincidence interface of Al3Sc(111) with Ti(0001)", "r²SCAN": -0.91, "PBEsol": -0.87, "RPBE": -0.8}, {"member": "coincidence interface of Al3Sc(111) with Ru(0001)", "r²SCAN": -0.75, "PBEsol": -0.76, "RPBE": -0.66}, {"member": "coincidence interface of Al3Sc(111) with Ti-terminated TiN(111)", "r²SCAN": -0.88, "PBEsol": -0.84, "RPBE": -0.76}, {"member": "coincidence interface of Al3Sc(111) with Ta-terminated WC-type TaN(0001)", "r²SCAN": -0.62, "PBEsol": -0.63, "RPBE": -0.53}, {"member": "coincidence interface of Al3Sc(111) with N-terminated TiN(111)", "r²SCAN": -0.28, "PBEsol": -0.25, "RPBE": -0.22}, {"member": "coincidence interface of Al3Sc(111) with O-terminated α-quartz SiO2(0001)", "r²SCAN": -0.39, "PBEsol": -0.45, "RPBE": -0.37}], "agreement": {"margin": 0.05, "PBEsol against r²SCAN": {"on_each_member's_sign": {"agree": 7, "disagree": 0}, "on_each_pair's_order": {"agree": 20, "disagree": 0, "too_close_to_tell": 1}, "mean_difference": -0.0357, "mean_absolute_difference_as_percent_of_the_mean_size": 9.0, "mean_absolute_difference_in_changes_between_members_as_percent_of_their_mean_size": 25.6}, "RPBE against r²SCAN": {"on_each_member's_sign": {"agree": 7, "disagree": 0}, "on_each_pair's_order": {"agree": 20, "disagree": 0, "too_close_to_tell": 1}, "mean_difference": 0.0771, "mean_absolute_difference_as_percent_of_the_mean_size": 10.3, "mean_absolute_difference_in_changes_between_members_as_percent_of_their_mean_size": 9.6}}}, {"quantity": "change in the ideal work of separation, in eV for each guest, when the interface is parted into two free faces, with the guest on the face of the wire", "methods_and_checks": [{"for": ["coincidence interface of Al3Sc(111) with two sheets of graphene"], "about": "r²SCAN+rVV10 relaxations, from a learned potential's search, with the other methods as single points on those structures, scaled to their own lattices. They're at 0 K, with one guest in a small periodic cell. A guest is kept to its named sort of site, in the bulk too, though it may prefer another. In our tests on 6 cases at interfaces, twice the area moved the lowest segregation energy by 0.04 eV on average (8% of the mean size, and at most 0.11 eV), and the change in the work of separation by 0.07 eV on average (8% of the mean size, and at most 0.18 eV). Harder searches on other potentials found a form over 0.05 eV lower, in the bulk or at the interface, in none of 20 random cases, and on the faces in 4 of 20. None of those tests had a compound wire or SiO2. This sort missed its lab check, of the sign of a guest's effect on adhesion. With the guest in the lowest form that counted on either face, r²SCAN (in some cases r²SCAN+rVV10) had the right sign in 12 of 13 cases where it lowers a measured adhesion, and in 6 of 11 where it raises one (3 of 11 before we found values on oxides' faces unsound, and stopped counting them). With the guest kept on the wire's face those were 9 of 13 and 9 of 11. Most of the measurements are loose, and a bare face can be far more reactive than a real one."}, {"for": ["coincidence interface of Al3Sc(111) with Si-terminated 3C-SiC(111)", "coincidence interface of Al3Sc(111) with Ti(0001)", "coincidence interface of Al3Sc(111) with Ru(0001)", "coincidence interface of Al3Sc(111) with Ti-terminated TiN(111)", "coincidence interface of Al3Sc(111) with Ta-terminated WC-type TaN(0001)", "coincidence interface of Al3Sc(111) with N-terminated TiN(111)", "coincidence interface of Al3Sc(111) with O-terminated α-quartz SiO2(0001)"], "about": "r²SCAN relaxations, from a learned potential's search, with the other methods as single points on those structures, scaled to their own lattices. They're at 0 K, with one guest in a small periodic cell. A guest is kept to its named sort of site, in the bulk too, though it may prefer another. In our tests on 6 cases at interfaces, twice the area moved the lowest segregation energy by 0.04 eV on average (8% of the mean size, and at most 0.11 eV), and the change in the work of separation by 0.07 eV on average (8% of the mean size, and at most 0.18 eV). Harder searches on other potentials found a form over 0.05 eV lower, in the bulk or at the interface, in none of 20 random cases, and on the faces in 4 of 20. None of those tests had a compound wire or SiO2. This sort missed its lab check, of the sign of a guest's effect on adhesion. With the guest in the lowest form that counted on either face, r²SCAN (in some cases r²SCAN+rVV10) had the right sign in 12 of 13 cases where it lowers a measured adhesion, and in 6 of 11 where it raises one (3 of 11 before we found values on oxides' faces unsound, and stopped counting them). With the guest kept on the wire's face those were 9 of 13 and 9 of 11. Most of the measurements are loose, and a bare face can be far more reactive than a real one."}], "members": [{"member": "coincidence interface of Al3Sc(111) with two sheets of graphene", "r²SCAN+rVV10": 0.0, "rev-vdW-DF2": 0.0, "RPBE+D4": 0.01}, {"member": "coincidence interface of Al3Sc(111) with Si-terminated 3C-SiC(111)", "r²SCAN": 0.77, "PBEsol": 0.99, "RPBE": 0.82}, {"member": "coincidence interface of Al3Sc(111) with Ti(0001)", "r²SCAN": 0.37, "PBEsol": 0.28, "RPBE": 0.37}, {"member": "coincidence interface of Al3Sc(111) with Ru(0001)", "note": "The clean Al3Sc parts more easily within itself, so this isn't where the joint would break, and its own atoms may also gain by staying on the other face.", "r²SCAN": 0.2, "PBEsol": 0.15, "RPBE": 0.22}, {"member": "coincidence interface of Al3Sc(111) with Ti-terminated TiN(111)", "r²SCAN": 0.33, "PBEsol": 0.22, "RPBE": 0.31}, {"member": "coincidence interface of Al3Sc(111) with Ta-terminated WC-type TaN(0001)", "note": "In r²SCAN, on the faces, the cell without the guest is magnetic, which may be an artefact. The clean Al3Sc parts more easily within itself, so this isn't where the joint would break, and its own atoms may also gain by staying on the other face.", "r²SCAN": 0.09, "PBEsol": 0.04, "RPBE": 0.11}, {"member": "coincidence interface of Al3Sc(111) with N-terminated TiN(111)", "note": "The clean Al3Sc parts more easily within itself, so this isn't where the joint would break, and its own atoms may also gain by staying on the other face.", "r²SCAN": -0.27, "PBEsol": -0.38, "RPBE": -0.22}, {"member": "coincidence interface of Al3Sc(111) with O-terminated α-quartz SiO2(0001)", "r²SCAN": -0.57, "PBEsol": -0.4, "RPBE": -0.45}], "agreement": {"margin": 0.05, "PBEsol against r²SCAN": {"on_each_member's_sign": {"agree": 6, "disagree": 0, "too_close_to_tell": 1}, "on_each_pair's_order": {"agree": 19, "disagree": 0, "too_close_to_tell": 2}, "mean_difference": -0.00286, "mean_absolute_difference_as_percent_of_the_mean_size": 30.8, "mean_absolute_difference_in_changes_between_members_as_percent_of_their_mean_size": 28.7}, "RPBE against r²SCAN": {"on_each_member's_sign": {"agree": 7, "disagree": 0}, "on_each_pair's_order": {"agree": 20, "disagree": 0, "too_close_to_tell": 1}, "mean_difference": 0.0343, "mean_absolute_difference_as_percent_of_the_mean_size": 10.8, "mean_absolute_difference_in_changes_between_members_as_percent_of_their_mean_size": 9.9}}}, {"quantity": "change in the ideal work of separation, in eV for each guest, when the interface is parted into two free faces, with the guest on the face of the other material", "methods_and_checks": ["r²SCAN relaxations, from a learned potential's search, with the other methods as single points on those structures, scaled to their own lattices. They're at 0 K, with one guest in a small periodic cell. A guest is kept to its named sort of site, in the bulk too, though it may prefer another. In our tests on 6 cases at interfaces, twice the area moved the lowest segregation energy by 0.04 eV on average (8% of the mean size, and at most 0.11 eV), and the change in the work of separation by 0.07 eV on average (8% of the mean size, and at most 0.18 eV). Harder searches on other potentials found a form over 0.05 eV lower, in the bulk or at the interface, in none of 20 random cases, and on the faces in 4 of 20. None of those tests had a compound wire or SiO2. This sort missed its lab check, of the sign of a guest's effect on adhesion. With the guest in the lowest form that counted on either face, r²SCAN (in some cases r²SCAN+rVV10) had the right sign in 12 of 13 cases where it lowers a measured adhesion, and in 6 of 11 where it raises one (3 of 11 before we found values on oxides' faces unsound, and stopped counting them). With the guest kept on the wire's face those were 9 of 13 and 9 of 11. Most of the measurements are loose, and a bare face can be far more reactive than a real one."], "members": [{"member": "coincidence interface of Al3Sc(111) with Si-terminated 3C-SiC(111)", "r²SCAN": 2.16, "PBEsol": 2.37, "RPBE": 1.94}, {"member": "coincidence interface of Al3Sc(111) with Ti(0001)", "r²SCAN": 2.1, "PBEsol": 2.45, "RPBE": 2.12}, {"member": "coincidence interface of Al3Sc(111) with Ru(0001)", "note": "The clean Al3Sc parts more easily within itself, so this isn't where the joint would break, and its own atoms may also gain by staying on the other face.", "r²SCAN": 1.54, "PBEsol": 1.88, "RPBE": 1.67}, {"member": "coincidence interface of Al3Sc(111) with Ti-terminated TiN(111)", "r²SCAN": 2.14, "PBEsol": 2.38, "RPBE": 2.04}, {"member": "coincidence interface of Al3Sc(111) with Ta-terminated WC-type TaN(0001)", "note": "In r²SCAN, on the faces, the cell without the guest is magnetic, which may be an artefact. The clean Al3Sc parts more easily within itself, so this isn't where the joint would break, and its own atoms may also gain by staying on the other face.", "r²SCAN": 1.41, "PBEsol": 2.05, "RPBE": 1.55}], "agreement": {"margin": 0.05, "PBEsol against r²SCAN": {"on_each_member's_sign": {"agree": 5, "disagree": 0}, "on_each_pair's_order": {"agree": 6, "disagree": 2, "too_close_to_tell": 2}, "mean_difference": 0.356, "mean_absolute_difference_as_percent_of_the_mean_size": 19.0, "mean_absolute_difference_in_changes_between_members_as_percent_of_their_mean_size": 46.2}, "RPBE against r²SCAN": {"on_each_member's_sign": {"agree": 5, "disagree": 0}, "on_each_pair's_order": {"agree": 7, "disagree": 1, "too_close_to_tell": 2}, "mean_difference": -0.006, "mean_absolute_difference_as_percent_of_the_mean_size": 6.5, "mean_absolute_difference_in_changes_between_members_as_percent_of_their_mean_size": 45.2}}}]}